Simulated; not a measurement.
{"formula": "Ta6FeGa2", "space_group": "P-62m", "property": "magnetic moments under pressure", "method": {"name": "r²SCAN, from cells of slightly less and more volume with the shape and atoms relaxed, at 0 K", "program": "dft", "known_error": "In our tests of r²SCAN on three strongly magnetic metals, the net moment's fall with pressure was within 12% of the measured one in two of them, but three times too small in YFe₂, and in 29 crystals whose d ln m/d ln V was 1 or more, another meta-GGA found no magnetic order in half, and typically differed by a factor of two in the rest."}, "notes": ["The values leave out spin–orbit coupling.", "The remaining notes are on the crystal's structure and ground state.", "r²SCAN puts the magnetic metals Cr, Fe and Co too low in energy beside many of their compounds, so one that has been made can seem unstable, most of all where that element is among its competing phases."], "caution": "The crystal's structure or ground state is in some doubt; see the notes after the results.", "values": {"log_moment_slope_with_log_volume": 13.8, "hydrostatic_bulk_modulus_GPa": 203}, "structure": {"cell": {"a": 7.205, "c": 3.293}, "sites": [["Ta", "3f", 0.407, 0, 0], ["Ta", "3g", 0.7466, 0, 0.5], ["Fe", "1a", 0, 0, 0], ["Ga", "2d", "1/3", "2/3", 0.5]], "relaxed_in": "r²SCAN", "starting_structure": "a calculated one from the Open Quantum Materials Database"}, "ground_state": {"method": "r²SCAN", "program": "dft", "energy_above_hull_meV_per_atom": 30, "magnetic_order": "ferromagnetic", "kind_of_order_is_decided_in_this_method": false}, "notes_on_the_results": {"notes": ["With 2% less and more volume (steps of 0.02 in ln V), and the shape and atoms relaxed, in the same magnetic order, the pressure changes by +4.21 and −3.90 GPa, which is a bulk modulus of 203 GPa. Each 1% of volume changes a by 0.33% and c by 0.34%.", "The integral of the spin density's size, which is 0.12 μB per atom, changes by −33.29% when squeezed and by +22.01% when stretched, so d ln m/d ln V is 13.83. The net moment changes by −0.102 and +0.063 μB per formula unit.", "The remaining notes are on the crystal's structure and ground state.", "The magnetic order is undecided, since the lowest states are too close to rank with confidence. DFT often gives a metal weak moments that the real one lacks, so this one's may not be real."]}, "run_times": {"this_property": ["r²SCAN relaxation in a fixed cell, 6 runs (9 atoms, 735 k-points, spin-polarised): from 20 s (1 step) to 43 s (3 steps) on 16 vCPUs (AMD EPYC), summing to 3.1 min."]}}